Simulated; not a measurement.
{"formula": "MnCo5Ga2", "space_group": "I4/mmm", "property": "optical response and colour of a metal", "method": {"name": "r²SCAN", "program": "dft", "known_error": "In our tests on 21 metals, its reflectance near 633 nm missed the measured one by 4 percentage points in the median, but by 19 to 28 in copper, TiN and AuAl₂, and in an earlier test by 38 in VN."}, "notes": ["The spectrum is that of independent particles, without local fields or spin–orbit coupling. The free electrons' damping isn't calculated, but taken as 0.1 eV. The transitions between bands are smeared by 0.1 eV, and their lifetimes, which would smooth peaks and dips, are left out.", "A reflectance is a flat surface's at normal incidence, and the colour is that of its mirror reflection in daylight. They and ε are means over polarisations. The film is free-standing and has that mean ε, and the sunlight is AM1.5G. The sphere is far smaller than the wavelength, and a value for a range is a mean over photon energy.", "These are the figures of the magnetic order that is given, and can change much with that order. The plasma energy and colour can be far off if the moments are false.", "The lowest plasmon is taken as the first energy at which ε₁ rises through zero with an ε₂ under 2, or under 5 if that zero is sharp. The strongest peak of energy loss can lie far higher. Over 8 eV ε₁ often grazes zero, so the plasmon can be many eV wide, and another zero could have counted. Its energy hasn't been tested against measurement.", "The remaining notes are on the crystal's structure and ground state.", "r²SCAN puts the magnetic metals Cr, Fe and Co too low in energy beside many of their compounds, so one that has been made can seem unstable, most of all where that element is among its competing phases.", "r²SCAN can give a metal moments that are too large, or that the real one lacks, and can choose the wrong order."], "values": {"unscreened_plasma_energy_of_free_electrons_eV": 5.13, "least_unscreened_plasma_energy_over_polarisations_eV": 5.06, "polarisation_of_plasmon_and_onset": "none, as they are those of the mean ε", "lowest_plasmon_eV": 16.46, "interband_onset_eV": null, "reflectance_percent": {"450 nm": 48, "550 nm": 55, "633 nm": 56, "650 nm": 56}, "permittivity_at_633_nm": {"ε1": -2.9, "ε2": 20}, "interband_ε2": {"0.5 eV": 42, "0.75 eV": 31, "1 eV": 37, "1.25 eV": 35, "1.5 eV": 29, "2 eV": 20, "3 eV": 14, "5 eV": 7.5}, "plasmonic_quality_−ε1/ε2_at_633_nm": 0.14, "colour_CIELAB": {"L*": 79, "a*": 0, "b*": 7, "C*": 7}, "sunlight_absorbed_by_an_opaque_piece_percent": 40, "daylight_through_a_10_nm_film_percent": 26, "width_of_hyperbolic_range_eV": 0.0, "absorption_of_a_small_sphere_in_water_um2_per_um3": {"400 to 700 nm": 17, "700 to 1350 nm": 4.8}, "mean_interband_ε2_from_800_to_2500_nm": 34}, "structure": {"cell": {"a": 4.063, "c": 11.256}, "sites": [["Mn", "2a", 0, 0, 0], ["Co", "2b", 0, 0, 0.5], ["Co", "8g", 0, 0.5, 0.1212], ["Ga", "4e", 0, 0, 0.2492]], "relaxed_in": "r²SCAN", "starting_structure": "a calculated one from the Alexandria database"}, "ground_state": {"method": "r²SCAN", "program": "dft", "energy_above_hull_meV_per_atom": 28, "magnetic_order": "ferromagnetic"}, "notes_on_the_results": {"notes": ["The free electrons' plasma energy is 5.13 eV (5.1 across c and 5.3 along c). The mean ε₁ first rises through zero at 2.83 eV, but with an ε₂ of 13 that is too damped to count as a plasmon. The lowest zero that is sharp, or has little loss, is the plasmon at 16.46 eV.", "Up to 8 eV, the mean ε₂ of the transitions between bands has a local peak of 37 at 1.0 eV. It is already over 1 at 0.3 eV, the lowest energy that is looked at, so no onset is given. A clear window, in which it stays under 1 just above the plasmon, is looked for only where the plasmon lies under 5 eV.", "At 633 nm, depending on the polarisation, it reflects 58% across c and 52% along c, a contrast of 6 points.", "The absorption of a small sphere of it in water has no strong, clear peak between 0.5 and 5 eV, but rises to 53 μm² per μm³ by 5 eV. The sphere's plasmon needs ε₁ near −3.5 and a small ε₂.", "From 4.61 eV to 6.19 eV, ε₁ is negative for one polarisation and positive for another, and that is the widest of several such stretches. But to count as hyperbolic it has to be larger in size than ε₂ in both, and no such range is 0.05 eV wide. Within that stretch it comes nearest at 4.83 eV, where ε is 1.1 + 7.0i across c and −1.1 + 7.4i along c."]}, "run_times": {"this_property": ["r²SCAN single point with independent-particle optics (8 atoms, 864 k-points, 61 empty bands, spin-polarised): 16 min on 4 vCPUs (AMD EPYC)."]}}